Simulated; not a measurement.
{"formula": "MgScGaO4", "space_group": "Imma", "property": "point defect", "of": {"defect": "Li on Mg's site"}, "method": {"name": "DD-RSH-CAM supercell at one k-point, with the atoms held where r²SCAN left them after a search in PBEsol, and corrected for its size", "program": "VASP 6.6.1, with our DFT code for the band gap and the permittivities, and pydefect 0.10.1 for the correction", "known_error": "Four deep acceptors' levels were 0.4 to 1.2 eV deeper than measured."}, "notes": ["Charges from +1 to −1 were calculated, in a supercell of 84 atoms whose images lie 10.3 Å apart. There, at one mean-value k-point, away from Γ, VASP relaxed nine defect structures with PBEsol, and then, with r²SCAN, the best at each charge that the defect held. A relaxation stops, often at its first step in the second functional, once it is predicted to gain under 4 meV more in the first or 8 meV in the second, and that gain is counted. One that runs out of steps may have up to 50 meV left. The size correction (after Kumagai and Oba) uses a static permittivity of 11.2 to 12.2 by axis.", "VASP then ran DD-RSH-CAM on four of the defect's structures and on the perfect cell, with the atoms held. Those are the states that were stable in r²SCAN or might become so, and the hybrid hasn't tested any other charge. The valence-band top is the perfect cell's highest level, moved by r²SCAN's step from its k-point to the true top, and the gap of 6.4 eV is DD-RSH-CAM's by our DFT code. DD-RSH-CAM's share of exact exchange falls from 100% at short range to 27% at long range, which is the inverse of the crystal's electronic permittivity, and is half way between at 0.3 Å.", "This Li has no valence electron left to give once the defect's charge is −1, so at +1 the further holes are on the host's atoms. Only the nearest neighbours are listed, so longer bonds may be left out.", "The remaining notes are on the crystal's structure and ground state.", "The gap in r²SCAN is typically 20 to 30% too narrow, by our tests."], "caution": "Some of these results are doubtful; see the notes after them.", "values": {"host_band_gap_eV": 6.42, "stable_charges": [1, 0, -1], "further_charges_may_be_stable": true, "transition_levels": [{"charges": "+1/0", "above_valence_band_eV": 0.25, "below_conduction_band_eV": 6.17}, {"charges": "0/-1", "above_valence_band_eV": 2.26, "below_conduction_band_eV": 4.16}]}, "structure": {"cell": {"a": 5.943, "b": 6.068, "c": 8.454}, "sites": [["Mg", "4c", 0.25, 0.25, 0.25], ["Sc", "4a", 0, 0, 0], ["Ga", "4e", 0, 0.25, 0.6293], ["O", "8h", 0, 0.007, 0.2468], ["O", "8i", 0.2435, 0.25, 0.0031]], "relaxed_in": "r²SCAN", "starting_structure": "a calculated one from the Alexandria database"}, "ground_state": {"method": "r²SCAN", "program": "our DFT code", "energy_above_hull_meV_per_atom": 36, "magnetic_order": "none"}, "notes_on_the_results": {"notes": ["As the Fermi level rises through the gap, the defect's charge goes from +1 to 0, then −1. (+1/0) lies 0.25 eV above the valence-band top and 6.17 eV below the conduction-band bottom. (0/−1) lies 2.26 eV above the valence-band top and 4.16 eV below the conduction-band bottom.", "Counting from the valence-band top, the study from r²SCAN's energies, in HSE06's gap of 4.8 eV, has (0/−1) at 1.35 eV. That puts (0/−1) 3.43 eV below HSE06's conduction-band bottom. That study's energy at a charge of 0 isn't plain r²SCAN's, whose self-interaction tends to spread a carrier. The trapped hole's energy is taken from its orbital, as calculated in the same structure without that carrier.", "At a charge of −1, it has 6 O at 2.11 to 2.15 Å, where Mg had 6 O at 2.09 Å. At a charge of 0, with one unpaired electron and 84% of the atoms' spin on one O, it has 5 O at 1.98 to 2.18 Å, where Mg had 6 O at 2.09 Å (of which 1 O is now 2.48 Å away). At a charge of +1, it has 5 O at 1.87 to 1.95 Å, where Mg had 6 O at 2.09 Å (of which 1 O is now 2.71 Å away), and lies 0.6 Å off the site, and 2 O atoms have moved 0.6 to 0.8 Å towards the defect's site, and two O have formed a bond of 1.55 Å.", "At a charge of +1, DD-RSH-CAM leaves a force of 1.5 eV/Å, net of any in the perfect cell, on an atom, so that state might gain up to some tenths of an eV by relaxing. With self-interaction taken out, the study in r²SCAN traps a hole 1.35 eV from the valence-band top, at a charge of 0. Methods can differ by half an eV or more on such a carrier, even on one structure.", "No starting structure put a second hole into the first one's distortion, so a state with two may lie lower than any here, which would deepen its level or add one.", "In the study in r²SCAN, the last hole at a charge of +1 is bound hardly more deeply, if at all, than one that traps itself in the perfect crystal, which gains 0.59 eV with its self-interaction avoided. So it may belong or pass to the host, and that charge may not be stable. In our tests on nine oxides of Zn, Cd or main-group metals, DD-RSH-CAM's gap was always wider than the measured one, by 0.7 eV on average. So this gap may be too wide, and levels may lie nearer one edge or both than is given."]}, "run_times": {"this_property": ["Our DFT code, r²SCAN DFPT permittivity and Born charges with their ground state (14 atoms, 4×4×4 k-mesh, further k-points of its own for the field's response): 10 s on 16 vCPUs (AMD EPYC).", "Our DFT code, RPA@r²SCAN dielectric matrix at one q-point with its ground state (14 atoms, 4 k-points, 636 empty bands, 150 eV screening cutoff): 10 s on 16 vCPUs (Intel Xeon).", "Our DFT code, DD-RSH-CAM single point (14 atoms, 45 k-points): 23 s on 16 vCPUs (Intel Xeon).", "Our DFT code, DD-RSH-CAM's screened stand-in single point with band energies (14 atoms, 45 k-points, bands at 2 k-points): 34 s on 16 vCPUs (Intel Xeon).", "Our DFT code, r²SCAN single point (14 atoms, 4×4×4 k-mesh): 8 s on 4 vCPUs (Intel Xeon).", "Our DFT code, HSE06 single point with band energies (14 atoms, 45 k-points, bands at 2 k-points): 18 s on 16 vCPUs (AMD EPYC).", "Our DFT code, r²SCAN single point with band energies (14 atoms, 5×5×5 k-mesh, bands at 4 k-points): 10 s on 4 vCPUs (Intel Xeon).", "Our DFT code, r²SCAN DFPT Γ-point phonons, permittivity and Born charges with their ground state (14 atoms, 4×4×4 k-mesh, further k-points of its own for the field's response): 21 s on 16 vCPUs (AMD EPYC).", "pydefect, finite-size charge corrections, 14 runs: 1 to 3 s each on 4 vCPUs (AMD EPYC), summing to 27 s.", "Its runs, timed or not, include those on the perfect crystal, and the semilocal search for the defect's structures."]}}